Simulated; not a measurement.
{"formula": "La6Mg23Ru", "space_group": "Fm-3m", "property": "relaxed structure and formation energy", "method": {"name": "r²SCAN", "program": "dft", "known_error": "On alloys and other crystals with few anions or none in our tests, it missed measured formation enthalpies by 0.05 eV per atom and volumes by 1.5% on average. Its competing phases and elements may have used any of our builds. Put on one zero, their energies agreed within 0.13 meV per atom in nine of ten, but about one magnetic run in fifty ended in another state."}, "notes": ["A learned potential took the relaxation's first steps, and DFT finished it. No distortion of lower symmetry was looked for, except any that an order of spins or orbitals brings, so the crystal may be unstable against one.", "The hull is built from a list of measured and predicted phases of these elements, in the same method. Most of those were relaxed by a learned potential and then loosely by DFT, which in a few left the potential's cell as it was.", "In our tests the cohesive energies of 22 transition metals missed by 0.4 eV per atom on average, and a compound carries its elements' errors in proportion.", "The states at the Fermi level are averaged over about 0.1 eV.", "A label such as Mg1 counts that element's sites, in the structure's order.", "The formation energy is relative to double hcp La, hcp Mg and hcp Ru.", "Our list of phases has no other structure of this formula, so none was compared."], "structure": {"cell": {"a": 14.637}, "sites": [["La", "24e", 0.3042, 0, 0], ["Mg", "4a", 0, 0, 0], ["Mg", "24d", 0, 0.25, 0.25], ["Mg", "32f", 0.1213, 0.1213, 0.1213], ["Mg", "32f", 0.3263, 0.3263, 0.3263], ["Ru", "4b", 0.5, 0.5, 0.5]], "relaxed_in": "r²SCAN", "before_relaxation": {"source": "a calculated one from the Alexandria database", "space_group": "Fm-3m", "cell": {"a": 14.636}, "sites": [["La", "24e", 0.303, 0, 0], ["Mg", "4a", 0, 0, 0], ["Mg", "24d", 0, 0.25, 0.25], ["Mg", "32f", 0.1208, 0.1208, 0.1208], ["Mg", "32f", 0.3272, 0.3272, 0.3272], ["Ru", "4b", 0.5, 0.5, 0.5]]}}, "values": {"formation_energy_eV_per_atom": -0.145, "energy_above_hull_meV_per_atom": 0, "cohesive_energy_eV_per_atom": 2.45, "band_gap_eV": 0.0, "states_at_fermi_level_per_eV_per_atom": 0.66, "unenhanced_sommerfeld_coefficient_mJ_per_K2_per_mol_of_atoms": 1.55, "density_g_per_cm3": 3.16, "volume_Å3_per_atom": 26.13, "magnetic_order": "none", "dimensions_of_bonding": 3, "is_polar": false, "nearest_neighbours_Å": {"La–Ru": 2.87, "Mg–Mg": 2.99}, "neighbours": {"La": "1 Ru at 2.87 Å and 12 Mg (4 at 3.61, 4 at 3.67 and 4 at 3.74 Å)", "Mg1": "8 Mg at 3.08 Å [cube]", "Mg2": "8 Mg (4 at 2.99 and 4 at 3.20 Å) and 4 La at 3.74 Å [icosahedron]", "Mg3": "10 Mg at 3.08 to 3.55 Å and 3 La at 3.67 Å", "Mg4": "9 Mg (3 at 2.99, 3 at 3.16 and 3 at 3.19 Å) and 3 La at 3.61 Å [icosahedron]", "Ru": "6 La at 2.87 Å [octahedron]"}, "lowest_mixture_of_other_formulas": [{"formula": "LaMg3", "space_group": "Fm-3m", "share_of_atoms": 0.57, "formation_energy_eV_per_atom": -0.152, "structure_is_from": "the Materials Project"}, {"formula": "La2Mg17", "space_group": "P6_3/mmc", "share_of_atoms": 0.23, "formation_energy_eV_per_atom": -0.093, "structure_is_from": "the Materials Project"}, {"formula": "LaMg4Ru", "space_group": "Pmma", "share_of_atoms": 0.2, "formation_energy_eV_per_atom": -0.157, "structure_is_from": "Alexandria"}], "energy_above_that_mixture_meV_per_atom": -6}, "notes_on_the_results": {"notes": ["The relaxed crystal is itself among the listed phases, one from Alexandria.", "No lower state came from starting with parallel or opposed spins."]}, "run_times": {"relaxation_and_ground_state": ["The learned potential PET-MAD, first guess at the structure, which DFT may not use (30 atoms): 10 s on 4 vCPUs (Intel Xeon).", "r²SCAN single point, 2 runs (30 atoms): 14 s (4×4×4 k-mesh, light settings) and 40 s (16 k-points, spin-polarised) on 4 vCPUs (AMD EPYC).", "r²SCAN single point, 8 runs: from 6 s (30 atoms, 5×5×5 k-mesh) to 2.8 min (60 atoms, 32 k-points, spin-polarised, light settings) on 16 vCPUs, summing to 7.1 min.", "r²SCAN relaxation (30 atoms, 4×4×4 k-mesh, 4 steps): 16 s on 16 vCPUs (Intel Xeon).", "r²SCAN single point with band energies (30 atoms, 4×4×4 k-mesh, bands at 32 k-points): 25 s on 16 vCPUs (Intel Xeon).", "Together these used 2.1 vCPU-hours."]}}